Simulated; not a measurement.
{"formula": "VFeRu2", "space_group": "Fm-3m", "property": "relaxed structure and formation energy", "method": {"name": "r²SCAN", "program": "dft", "known_error": "On magnetic metals in our tests, it missed measured formation enthalpies by 0.08 eV per atom and volumes by 2% on average. Its competing phases and elements may have used any of our builds. Put on one zero, their energies agreed within 0.13 meV per atom in nine of ten, but about one magnetic run in fifty ended in another state."}, "notes": ["A learned potential took the relaxation's first steps, and DFT finished it. No distortion of lower symmetry was looked for, except any that an order of spins or orbitals brings, so the crystal may be unstable against one.", "The hull is built from a list of measured and predicted phases of these elements, in the same method. Most of those were relaxed by a learned potential and then loosely by DFT, which in a few left the potential's cell as it was.", "In our tests the cohesive energies of 22 transition metals missed by 0.4 eV per atom on average, and a compound carries its elements' errors in proportion.", "The states at the Fermi level are averaged over about 0.1 eV.", "The formation energy is relative to bcc V, ferromagnetic bcc Fe and hcp Ru.", "Our list of phases has no other structure of this formula, so none was compared.", "The relaxed crystal is itself among the listed phases, one from the Materials Project.", "r²SCAN puts the magnetic metals Cr, Fe and Co too low in energy beside many of their compounds, so one that has been made can seem unstable, most of all where that element is among its competing phases. In our tests, the formation energies of CoSb, Co₂P, Zr₂Co, HfCo₂, FeGe, FeSi and Cr₃Si lay about 0.1 to 0.2 eV per atom above measured ones, but those of Pt's alloys with Cr or Fe (CrPt₃, FePt, FePt₃ and Fe₃Pt) lay about as far below.", "r²SCAN can give a metal moments that are too large, or that the real one lacks, and can choose the wrong order."], "values": {"formation_energy_eV_per_atom": -0.219, "energy_above_hull_meV_per_atom": 0, "cohesive_energy_eV_per_atom": 5.7, "band_gap_eV": 0.0, "states_at_fermi_level_per_eV_per_atom": 0.29, "unenhanced_sommerfeld_coefficient_mJ_per_K2_per_mol_of_atoms": 0.67, "density_g_per_cm3": 9.67, "volume_Å3_per_atom": 13.26, "magnetic_order": "ferromagnetic", "kind_of_order_is_decided_in_this_method": true, "net_moment_μB_per_formula_unit": 4.69, "dimensions_of_bonding": 3, "is_polar": false, "nearest_neighbours_Å": {"Fe–Ru": 2.58, "V–Ru": 2.58}, "neighbours": {"V": "8 Ru at 2.58 Å and 6 Fe at 2.98 Å", "Fe": "8 Ru at 2.58 Å and 6 V at 2.98 Å", "Ru": "4 V at 2.58 Å, 4 Fe at 2.58 Å and 6 Ru at 2.98 Å"}, "lowest_mixture_of_other_formulas": [{"formula": "V3Ru5", "space_group": "Pbam", "share_of_atoms": 0.667, "formation_energy_eV_per_atom": -0.29, "structure_is_by_analogy": true}, {"formula": "Fe", "share_of_atoms": 0.25}, {"formula": "Ru", "share_of_atoms": 0.083}], "energy_above_that_mixture_meV_per_atom": -26}, "structure": {"cell": {"a": 5.964}, "sites": [["V", "4a", 0, 0, 0], ["Fe", "4b", 0.5, 0.5, 0.5], ["Ru", "8c", 0.25, 0.25, 0.25]], "relaxed_in": "r²SCAN", "before_relaxation": {"source": "a calculated one from the Materials Project", "space_group": "Fm-3m", "cell": {"a": 5.971}, "sites": [["V", "4a", 0, 0, 0], ["Fe", "4b", 0.5, 0.5, 0.5], ["Ru", "8c", 0.25, 0.25, 0.25]]}}, "notes_on_the_results": {"notes": ["Its electrons could fill whole bands, but these overlap the next by at least 1.49 eV."]}, "run_times": {"relaxation_and_ground_state": ["The learned potential PET-OMat, first guess at the structure, which DFT may not use (4 atoms): 11 s on 4 vCPUs (Intel Xeon).", "r²SCAN single point, 7 runs: from 4 s (4 atoms, 1,024 k-points, light settings) to 30 s (8 atoms, 864 k-points, spin-polarised) on 4 vCPUs (AMD EPYC), summing to 83 s.", "r²SCAN single point, 3 runs (16 atoms, spin-polarised): from 9 s (256 k-points, light settings) to 43 s (1,024 k-points) on 16 vCPUs (AMD EPYC), summing to 63 s.", "r²SCAN relaxation (4 atoms, 9×9×9 k-mesh, spin-polarised, 4 steps): 7 s on 4 vCPUs (AMD EPYC).", "r²SCAN relaxation, 4 runs (spin-polarised, 4 steps): from 9 s (4 atoms, 16×16×16 k-mesh) to 47 s (16 atoms, 1,024 k-points) on 16 vCPUs (AMD EPYC), summing to 79 s.", "r²SCAN single point with band energies (4 atoms, 16×16×16 k-mesh, bands at 145 k-points, spin-polarised): 12 s on 4 vCPUs (AMD EPYC).", "Together these used 45 vCPU-minutes."]}}